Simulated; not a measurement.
{"formula": "MnP3O9", "space_group": "P-1", "property": "band gap", "method": {"name": "HSE06, without phonons or spin–orbit coupling", "program": "dft", "known_error": "In our tests on 44 magnetic insulators of 3d metals, HSE06 missed the measured gap, mostly an edge of absorption, by 0.7 eV on average, and was usually too wide."}, "notes": ["Whether the gap is direct is judged in the zone of the magnetic cell, which is twice as large as the crystal's primitive cell and folds its bands.", "Excitations within a partly filled d shell can absorb light far below this gap.", "The remaining notes are on the crystal's structure and ground state.", "r²SCAN+U can choose the wrong magnetic order, or give one to a crystal that really has none."], "caution": "The crystal's structure or ground state is in some doubt; see the notes after the results.", "values": {"band_gap_eV": 3.34, "gap_type": "indirect", "least_direct_gap_eV": 3.37, "sizes_of_the_largest_moments_within_atomic_spheres_μB": {"Mn": 3.29}}, "structure": {"cell": {"a": 6.936, "b": 7.1, "c": 6.87, "alpha": 85.65, "beta": 89.4, "gamma": 73.91}, "sites": [["Mn", "2i", 0.0867, 0.1371, 0.1551], ["P", "2i", 0.0193, 0.2272, 0.648], ["P", "2i", 0.2388, 0.4483, 0.8732], ["P", "2i", 0.3969, 0.7567, 0.3252], ["O", "2i", 0.0621, 0.0678, 0.8165], ["O", "2i", 0.0832, 0.1677, 0.4516], ["O", "2i", 0.1175, 0.3942, 0.7005], ["O", "2i", 0.1641, 0.6663, 0.8889], ["O", "2i", 0.2117, 0.6597, 0.3486], ["O", "2i", 0.2275, 0.3226, 0.0555], ["O", "2i", 0.3268, 0.9362, 0.1796], ["O", "2i", 0.4902, 0.7671, 0.5106], ["O", "2i", 0.4609, 0.4075, 0.8049]], "relaxed_in": "r²SCAN+U (U = 1.7 eV on Mn)", "starting_structure": "a calculated one from the Materials Project"}, "ground_state": {"method": "r²SCAN+U", "program": "dft", "energy_above_hull_meV_per_atom": 52, "band_gap_eV": 1.83, "magnetic_order": "antiferromagnetic"}, "notes_on_the_results": {"notes": ["The remaining notes are on the crystal's structure and ground state.", "The crystal lies 52 meV per atom above another structure of this formula, one from the Materials Project in space group Pccn."]}, "run_times": {"this_property": ["HSE06 single point with band energies (52 atoms, 12 k-points, bands at 6 k-points, spin-polarised): 81 s on 32 vCPUs (Intel Xeon)."]}}